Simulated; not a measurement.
{"formula": "YIn3S6", "space_group": "P2_1/m", "property": "point defect", "of": {"defect": "interstitial H"}, "method": {"name": "r²SCAN supercell at one k-point, searched from several starting structures in PBEsol, corrected for its size, and set against HSE06's band edges", "program": "VASP 6.6.1, with our DFT code for the band edges and the permittivity, and pydefect 0.10.1 for the correction", "known_error": "Hydrogen's levels were 0.07 eV from measured ones on average in eight semiconductors; formation energies were 0.5 eV off for Schottky and Frenkel pairs, nearly all in halides, and a like calculation of neutral oxygen vacancies was 0.8 eV off."}, "notes": ["Charges from +1 to −1 were calculated, in a supercell of 60 atoms whose images lie 10.8 Å apart. There, at one mean-value k-point, away from Γ, VASP relaxed eleven defect structures with PBEsol, and then, with r²SCAN, the best at each charge that the defect held. A relaxation stops, often at its first step in the second functional, once it is predicted to gain under 4 meV more in the first or 8 meV in the second, and that gain is counted. One that runs out of steps may have up to 50 meV left. The size correction (after Kumagai and Oba) uses a static permittivity of 17 to 22 by axis.", "Only its likeliest places were calculated, so a lower one may have been missed. Only the nearest neighbours are listed, so longer bonds may be left out.", "The remaining notes are on the crystal's structure and ground state.", "The gap in r²SCAN is typically 20 to 30% too narrow, by our tests."], "values": {"host_band_gap_eV": 1.98, "stable_charges": [1, 0], "transition_levels": [{"charges": "+1/0", "above_valence_band_eV": 1.97, "below_conduction_band_eV": 0.01, "kind": "shallow donor"}], "formation_energy_with_fermi_level_at_valence_band_top_eV": {"+1": -0.28, "0": 1.69, "-1": 4.21}, "formation_energy_with_fermi_level_in_mid_gap_eV": 0.71, "growth_for_these_energies": {"favours_the_defect": "most", "chemical_potentials_from_elements_at_0_K_eV": {"H": -0.71}, "in_equilibrium_with": ["H₂ gas at 1000 K and 1 bar"]}}, "structure": {"cell": {"a": 10.85, "b": 3.852, "c": 11.221, "beta": 111.95}, "sites": [["Y", "2e", 0.2019, 0.25, 0.051], ["In", "2e", 0.334, 0.25, 0.4387], ["In", "2e", 0.5962, 0.25, 0.1692], ["In", "2e", 0.9824, 0.25, 0.7048], ["S", "2e", 0.1049, 0.25, 0.4515], ["S", "2e", 0.2396, 0.25, 0.7976], ["S", "2e", 0.5616, 0.25, 0.3961], ["S", "2e", 0.5895, 0.25, 0.9283], ["S", "2e", 0.7606, 0.25, 0.7449], ["S", "2e", 0.9631, 0.25, 0.101]], "relaxed_in": "r²SCAN", "starting_structure": "a calculated one from the Alexandria database"}, "ground_state": {"method": "r²SCAN", "program": "our DFT code", "energy_above_hull_meV_per_atom": 34, "magnetic_order": "none"}, "notes_on_the_results": {"notes": ["Aligned by the mean electrostatic potential, HSE06's valence-band top lies 0.37 eV below r²SCAN's, and its conduction-band bottom 0.04 eV above r²SCAN's, whose gap is 1.57 eV with the supercell's settings. Unless it is said below, a deep level stays put while those edges move, so its depth changes by that edge's shift.", "The level (+1/0) is shallow: no deeper state of its electron was found by a search that began in PBEsol, and a hydrogen-like model with a calculated band mass of 0.23 free-electron masses binds it by under 0.01 eV. No negative state was found to be stable in the gap (though the crossing (+1/−1) lies only 0.27 eV inside the conduction band).", "At a charge of +1, it has 1 S at 1.40 Å.", "At a charge of −1 it or the atoms near it can rearrange, but the best such structure that was found misses being stable by 0.55 eV where it comes nearest: it has 1 S at 1.39 Å.", "H₂ is taken as no richer than at 1000 K and 1 bar, and all else is at 0 K. Steam and hydrogen's other gaseous compounds are counted only as solids at 0 K, so in a crystal that hydrogen reduces easily the true formation energy is higher. With the Fermi level less than 0.28 eV above the valence-band top its energy is below zero, so it would form until it had pushed the Fermi level back."]}, "run_times": {"this_property": ["Our DFT code, r²SCAN single point (20 atoms, 24 k-points): 14 s on 4 vCPUs (Intel Xeon 6975P-C).", "Our DFT code, HSE06 single point with band energies (20 atoms, 30 k-points, bands at 3 k-points): 3.9 min on 16 vCPUs (AMD EPYC).", "Our DFT code, r²SCAN single point with band energies (20 atoms, 48 k-points, bands at 4 k-points): 21 s on 4 vCPUs (Intel Xeon).", "Our DFT code, r²SCAN DFPT Γ-point phonons, permittivity and Born charges with their ground state (20 atoms, 40 k-points, further k-points of its own for the field's response): 5.2 min on 4 vCPUs (AMD EPYC).", "pydefect, finite-size charge corrections, 14 runs: 2 s each on 4 vCPUs (Intel Xeon), summing to 28 s.", "Its runs, timed or not, include those on the perfect crystal, and any on an element, but not those behind its hull of competing phases."]}}